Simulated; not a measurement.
{"material": "amorphous La₂O₃", "defect": "interstitial F", "method": "These results are calculated by density functional theory, in the hybrid HSE06 unless a key names another functional. The film is modelled by 6 periodic cells, with no surface, which were chosen from 9 for a low energy and a wide gap. First the learned potential PET-MAD-S 1.6 quenched them from the melt at about 400 K/ps, with springs to keep hot anions from pairing. r²SCAN then aged each by keeping whichever of over 100 local disturbances lowered it, and r²SCAN+rVV10 relaxed it to zero stress. Plain r²SCAN then relaxed its atoms once more. Each site is a random hollow of a cell. The film only relaxes about the defect, and isn't melted or annealed with it, so an impurity that was there during growth may be bonded otherwise. The search can move the defect by a bond or more, and to another place at each charge. Our plane-wave PAW DFT code relaxed each charge at fixed volume and spin, first in r²SCAN (500 eV) from distorted starts and from the neighbouring charges' structures, and then in HSE06 (450 eV) from the best of those, at Γ. Spin–orbit coupling and zero-point motion are left out. Charged cells have Kumagai and Oba's correction, and vertical levels that of Gake et al., both in our own code, with the film's dielectric constants from perturbation theory in r²SCAN, at Γ in one to three of its cells.", "known_error": "In our tests, mostly on vacancies, H and main-group guests in oxides and nitrides, a site's thermodynamic level in HSE06 moved by 0.05 eV in VASP at the same structures (root mean square), by 0.2 in a cell four times as large, and by 0.2 with 60% more starts, which moved a mean of six sites by 0.1. Most hardly moved, and a few by 1 eV or more. Those starts moved HSE06's vertical levels by 0.4 eV, and formation energies in both HSE06 and r²SCAN by 0.2, apart from two sites in Si₃N₄. Where we compared them, HSE06's gaps of such cells lay from about 1.5 eV under measured ones (SiO₂ and AlN) to about 1 over (Nb₂O₅), so whether a level near an edge is in a real film's gap isn't settled.", "check_against_measurements": "In HSE06, eleven vertical levels in amorphous oxides were 0.9 eV from measured absorption, photoemission and detrapping energies (root mean square), which misses our bar of 0.6, though an absorption also has the attraction that these leave out. The error in a change was 1.2 eV, against 2.1 for predicting none. HSE06's thermodynamic levels in two silicate glasses failed against redox potentials in melts: under 80% of pairs were in order, and changes were worse than predicting none. A melt compensates each charge and these cells don't, and the errors follow the defect's charge, by about 1 eV for each unit.", "definitions": "A level is the Fermi level at which two relaxed charges are equal in energy, whatever barrier lies between them. A vertical level keeps the atoms of its first charge, and has no attraction between electron and hole. Each method's edges are its own highest filled and lowest empty levels of the same cell with nothing added. They can be tail states, and they and the film's own traps can lie on the miscoordinated atoms that a fast quench leaves. U is the level at which a charge gains an electron less that at which it loses one. It is given only at sites where every carrier is on or beside the defect, so its mean needn't be the difference of the mean levels. A carrier counts as spread if under about half of it lies in a sphere of 15 atoms' volume. So small a cell can't hold a shallow, hydrogen-like state. A state with no unpaired electron is spin-restricted. Each method has its own state of each charge, which is the lowest that it found, except that one with a spread carrier has to be 0.7 eV lower to count, and one with a carrier trapped elsewhere 0.5 eV. Charges that weren't tried can be lower, as the film itself can trap further carriers. A bond is any contact within 0.45 Å of the covalent radii's sum that no third atom bridges at over 80°. Formation energies have the Fermi level at the method's own valence edge, and exchange atoms with F₂ molecules. They leave out what the glass itself gained, where undoing the defect shows a gain. An atom's spin or share is that in its Voronoi cell.", "charges_tried": ["0", "−1"], "site": "1 of 6", "place_angstrom": [3.28, 9.84, 11.01], "the_host_cells_atoms_by_number_of_bonds_in_r2scan": {"La": {"5": 2, "6": 22, "7": 17, "8": 1}, "O": {"3": 2, "4": 44, "5": 15, "6": 2}}, "structure_before_relaxing_made_from_the_r2scan_host": {"lattice_angstrom": [[12.027, 0.23, 0.23], [0.225, 12.414, -0.317], [0.245, -0.328, 12.133]], "positions_angstrom": {"La1": [8.21, 11.82, 6.51], "La2": [6.06, 0.1, 10.28], "La3": [2.31, 11.12, 9.7], "La4": [4.23, 10.18, 3.52], "La5": [5.82, 3.58, 11.82], "La6": [10.24, 11.91, 10.28], "La7": [8.06, 4.83, 2.61], "La8": [2.68, 5.59, 10.48], "La9": [1.64, 2.22, 10.28], "La10": [10.46, 7.85, 5.32], "La11": [8.44, 8.94, 8.68], "La12": [3.69, 0.41, 1.14], "La13": [8.68, 6.9, 11.78], "La14": [6.08, 7.59, 5.55], "La15": [1.89, 1.33, 4.78], "La16": [4.69, 2.47, 7.89], "La17": [1.86, 6.72, 3.96], "La18": [10.92, 2.04, 8.06], "La19": [7.89, 3.05, 5.91], "La20": [10.48, 9.98, 0.78], "La21": [12.02, 8.44, 9.94], "La22": [5.65, 0.74, 4.33], "La23": [10.21, 0.74, 4.25], "La24": [6.44, 10.21, 0.36], "La25": [6.69, 5.4, 8.74], "La26": [4.8, 11.11, 6.89], "La27": [12.77, 10.44, 3.64], "La28": [10.15, 3.08, 11.61], "La29": [5.02, 7.0, 1.94], "La30": [11.16, 4.2, 4.68], "La31": [8.05, 9.98, 3.64], "La32": [2.45, 8.18, 7.1], "La33": [12.13, 0.87, 1.32], "La34": [2.09, 3.74, 1.67], "La35": [11.43, 6.48, 1.63], "La36": [10.75, 5.68, 8.29], "La37": [7.64, 1.15, 1.41], "La38": [1.79, 4.49, 6.97], "La39": [4.96, 8.41, 9.93], "La40": [-0.36, 10.62, 6.63], "La41": [4.68, 4.27, 4.52], "La42": [2.13, 8.89, 0.52], "O43": [6.67, 15.31, 3.55], "O44": [10.18, 0.83, 12.66], "O45": [6.18, 3.08, 9.66], "O46": [8.02, 11.68, 11.45], "O47": [12.71, 5.19, 3.24], "O48": [3.74, 9.72, 8.36], "O49": [10.08, 10.51, 5.04], "O50": [8.19, 8.41, 5.53], "O51": [3.61, -0.27, 5.23], "O52": [4.93, 5.98, 10.16], "O53": [11.24, 11.61, 2.31], "O54": [4.13, 9.05, 5.65], "O55": [0.99, 9.72, 8.24], "O56": [7.79, 3.27, 0.75], "O57": [0.81, 8.76, 5.38], "O58": [8.37, 9.17, 1.33], "O59": [9.26, 3.05, 3.93], "O60": [9.66, 4.15, 6.99], "O61": [2.84, 3.67, 8.86], "O62": [6.36, 1.2, 6.61], "O63": [0.34, 0.31, 9.21], "O64": [3.15, 6.08, 5.79], "O65": [12.26, -0.14, 5.5], "O66": [0.18, 1.83, 3.12], "O67": [6.65, 5.93, 0.74], "O68": [6.82, 10.91, 8.23], "O69": [5.76, 1.3, 12.34], "O70": [12.46, 2.97, 6.36], "O71": [11.65, 3.73, 9.54], "O72": [9.92, 6.11, 3.69], "O73": [10.47, 8.05, 7.76], "O74": [12.19, 3.25, 0.33], "O75": [6.25, 5.93, 3.83], "O76": [5.4, -0.7, 2.39], "O77": [9.75, 11.13, 8.1], "O78": [3.37, 2.08, 2.91], "O79": [2.57, 8.07, 10.4], "O80": [2.37, 11.26, 1.96], "O81": [3.37, 2.91, 5.96], "O82": [1.17, 6.3, 8.57], "O83": [11.95, 6.03, 6.03], "O84": [6.0, 8.74, 3.21], "O85": [3.52, 5.35, 2.78], "O86": [7.18, 8.46, 10.69], "O87": [1.92, 6.2, 12.65], "O88": [3.96, 0.41, 8.9], "O89": [8.23, 12.45, 3.33], "O90": [9.57, 5.42, 0.74], "O91": [2.79, 8.46, 2.81], "O92": [9.47, 1.61, 9.86], "O93": [2.41, 12.83, 11.41], "O94": [6.44, 10.93, 5.06], "O95": [6.06, 4.38, 6.74], "O96": [6.32, 7.57, 7.95], "O97": [8.83, 6.16, 9.56], "O98": [11.71, 8.67, 2.54], "O99": [3.4, 3.55, 11.76], "O100": [4.47, 8.76, 0.38], "O101": [9.95, 9.49, 10.46], "O102": [0.57, 10.22, 11.31], "O103": [11.13, 7.52, 11.95], "O104": [4.73, -1.43, 11.38], "O105": [9.4, 1.2, 6.42], "F106": [3.28, 9.84, 11.01]}}, "gap_in_hse06_ev": 4.92, "gap_in_r2scan_ev": 3.86, "levels": [{"charges": "0/−1", "above_valence_edge_in_hse06_ev": 1.14, "below_conduction_edge_in_hse06_ev": 3.78, "above_valence_edge_in_r2scan_ev": 0.48, "notes_on_hse06": ["Here a carrier lies mainly on the film's atoms beyond the defect's first neighbours at charge 0, in a trap that the film has anyway or that the defect made."]}], "states_in_hse06": [{"charge": "0", "unpaired_electrons": 1, "carriers": "some trapped elsewhere in the film", "lowest_of_the_charges_tried_at_fermi_levels": "below 1.14 eV", "formation_energy_in_hse06_ev": -2.44, "formation_energy_in_r2scan_ev": -2.63, "bonds_of_the_added_F": "La at 2.38, La at 2.60, La at 2.82, La at 2.94 Å", "atoms_with_most_spin": [{"atom": "O101", "spin": 0.6, "from_the_added_atom_angstrom": 5.4, "bonds": "La at 2.46, La at 2.58, La at 2.68, La at 2.69, La at 2.90 Å"}, {"atom": "O86", "spin": 0.36, "from_the_added_atom_angstrom": 5.9, "bonds": "La at 2.38, La at 2.43, La at 2.53, La at 2.55 Å"}], "other_minima": [{"uncorrected_energy_over_this_in_hse06_ev": 0.54, "unpaired_electrons": 1, "carriers": "on or beside the defect"}], "unpaired_electrons_tried_in_either_method": [1], "starts": {"HSE06": 3, "r²SCAN": 22}, "largest_force_ev_per_angstrom": 0.017, "relaxed_positions_of_atoms_that_moved_over_0.15_angstrom": {"La1": [8.21, 12.69, 7.35], "La2": [5.75, 0.11, 10.64], "La3": [2.02, 10.95, 9.95], "La4": [4.18, 10.16, 3.87], "La6": [9.88, 11.74, 10.37], "La7": [8.14, 4.81, 2.39], "La8": [2.68, 5.55, 10.33], "La10": [10.14, 7.32, 5.36], "La11": [8.24, 9.01, 8.33], "La12": [3.53, 0.27, 1.44], "La14": [5.95, 7.28, 5.69], "La15": [1.98, 1.18, 4.76], "La18": [11.28, 1.65, 7.93], "La19": [7.88, 3.43, 5.67], "La21": [11.84, 8.33, 9.83], "La22": [5.94, 0.58, 4.54], "La24": [6.48, 10.2, 0.62], "La26": [4.98, 11.12, 7.17], "La28": [10.05, 3.06, 11.35], "La29": [5.2, 7.04, 2.13], "La30": [11.26, 4.1, 4.51], "La31": [8.09, 9.93, 4.04], "La32": [2.58, 8.24, 7.22], "La33": [11.95, 1.05, 1.27], "La34": [2.14, 3.83, 1.52], "La35": [11.44, 6.37, 1.47], "La36": [10.7, 5.49, 8.24], "La37": [7.58, 1.29, 1.53], "La39": [4.96, 8.44, 10.1], "La40": [-0.5, 10.12, 6.51], "La41": [4.64, 4.04, 4.28], "La42": [2.22, 8.49, 0.6], "O43": [6.7, 15.14, 3.37], "O44": [10.08, 0.92, 12.48], "O46": [7.9, 11.7, 11.72], "O48": [3.7, 9.87, 8.63], "O49": [10.38, 9.67, 4.73], "O50": [8.04, 8.24, 5.84], "O51": [3.9, -0.21, 5.56], "O54": [4.35, 9.1, 5.96], "O56": [7.75, 3.29, 0.53], "O57": [1.25, 8.78, 5.36], "O58": [8.4, 9.14, 1.51], "O59": [9.29, 3.02, 3.71], "O60": [9.48, 5.0, 6.39], "O62": [6.48, 1.71, 6.58], "O63": [0.66, 0.33, 9.24], "O65": [11.94, -0.19, 5.74], "O68": [6.91, 11.12, 8.62], "O69": [5.61, 1.37, 12.63], "O71": [11.51, 3.5, 9.33], "O72": [9.95, 6.02, 3.42], "O74": [12.06, 3.3, 0.21], "O75": [6.37, 5.72, 3.83], "O76": [5.27, -0.85, 2.65], "O77": [9.74, 11.0, 8.0], "O78": [3.23, 2.21, 2.96], "O80": [2.46, 11.68, 2.95], "O82": [1.0, 6.21, 8.58], "O83": [12.14, 5.98, 5.83], "O84": [6.04, 8.72, 3.57], "O87": [1.88, 5.9, 12.51], "O88": [4.2, 0.59, 8.93], "O89": [8.32, 12.31, 3.23], "O90": [9.6, 5.35, 0.54], "O91": [2.96, 8.44, 2.86], "O92": [9.36, 1.28, 9.46], "O93": [2.4, 12.95, 11.57], "O94": [7.0, 11.27, 5.63], "O95": [6.07, 4.69, 6.69], "O96": [6.22, 7.65, 8.07], "O97": [8.88, 5.74, 9.66], "O98": [12.12, 8.66, 2.17], "O100": [4.65, 8.58, 0.4], "O101": [9.39, 9.21, 10.5], "O102": [-0.21, 10.28, 10.86], "O104": [4.69, -1.49, 11.74], "O105": [9.41, 1.62, 6.37], "F106": [2.03, 10.48, 12.5]}}, {"charge": "−1", "unpaired_electrons": 0, "lowest_of_the_charges_tried_at_fermi_levels": "above 1.14 eV", "formation_energy_in_hse06_ev": -1.3, "formation_energy_in_r2scan_ev": -2.15, "correction_included_in_hse06_ev": 0.01, "bonds_of_the_added_F": "La at 2.37, La at 2.61, La at 2.66, La at 2.97 Å", "unpaired_electrons_tried_in_either_method": [0], "starts": {"HSE06": 1, "r²SCAN": 10}, "largest_force_ev_per_angstrom": 0.029, "relaxed_positions_of_atoms_that_moved_over_0.15_angstrom": {"La1": [8.21, 12.69, 7.36], "La2": [5.82, 0.1, 10.64], "La3": [2.08, 11.0, 9.96], "La4": [4.17, 10.17, 3.85], "La6": [9.97, 11.7, 10.37], "La7": [8.12, 4.82, 2.38], "La8": [2.64, 5.56, 10.34], "La10": [10.14, 7.36, 5.34], "La11": [8.3, 8.99, 8.51], "La12": [3.54, 0.28, 1.43], "La14": [5.97, 7.3, 5.69], "La15": [1.97, 1.17, 4.76], "La18": [11.27, 1.68, 7.94], "La19": [7.89, 3.44, 5.68], "La21": [11.84, 8.41, 9.87], "La22": [5.93, 0.6, 4.55], "La24": [6.45, 10.17, 0.58], "La26": [5.01, 11.09, 7.16], "La28": [10.05, 3.04, 11.37], "La29": [5.17, 7.04, 2.12], "La30": [11.25, 4.11, 4.52], "La31": [8.08, 9.95, 4.03], "La32": [2.56, 8.25, 7.24], "La33": [11.96, 1.01, 1.26], "La34": [2.13, 3.83, 1.53], "La35": [11.42, 6.37, 1.47], "La37": [7.6, 1.26, 1.52], "La39": [4.94, 8.42, 10.11], "La40": [-0.52, 10.12, 6.52], "La41": [4.64, 4.06, 4.3], "La42": [2.18, 8.5, 0.61], "O43": [6.7, 15.16, 3.38], "O44": [10.09, 0.93, 12.51], "O46": [7.94, 11.67, 11.72], "O48": [3.7, 9.87, 8.61], "O49": [10.37, 9.7, 4.7], "O50": [8.04, 8.24, 5.76], "O51": [3.91, -0.21, 5.57], "O54": [4.34, 9.09, 5.95], "O56": [7.75, 3.28, 0.54], "O57": [1.22, 8.76, 5.38], "O59": [9.28, 3.03, 3.72], "O60": [9.49, 5.01, 6.39], "O62": [6.48, 1.73, 6.59], "O63": [0.67, 0.38, 9.25], "O65": [11.95, -0.19, 5.73], "O68": [6.94, 11.08, 8.63], "O69": [5.62, 1.36, 12.63], "O71": [11.48, 3.53, 9.34], "O72": [9.94, 6.02, 3.41], "O74": [12.05, 3.32, 0.23], "O75": [6.36, 5.74, 3.82], "O76": [5.28, -0.83, 2.65], "O77": [9.75, 11.06, 7.97], "O78": [3.24, 2.22, 2.97], "O80": [2.45, 11.69, 2.97], "O82": [1.01, 6.21, 8.55], "O83": [12.14, 5.98, 5.84], "O84": [6.03, 8.73, 3.54], "O87": [1.86, 5.89, 12.52], "O88": [4.26, 0.58, 8.92], "O89": [8.33, 12.33, 3.23], "O90": [9.58, 5.36, 0.51], "O92": [9.36, 1.29, 9.47], "O93": [2.41, 13.0, 11.57], "O94": [6.99, 11.29, 5.61], "O95": [6.07, 4.71, 6.69], "O96": [6.24, 7.66, 8.07], "O97": [8.87, 5.96, 9.57], "O98": [12.1, 8.67, 2.2], "O100": [4.55, 8.59, 0.45], "O101": [9.7, 9.3, 10.36], "O102": [-0.05, 10.46, 11.01], "O104": [4.7, -1.46, 11.71], "O105": [9.41, 1.63, 6.38], "F106": [2.22, 10.53, 12.53]}}]}